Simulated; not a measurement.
{"formula": "Ta2Cr", "space_group": "Cmcm", "property": "relaxed structure and formation energy", "method": {"name": "r²SCAN", "program": "dft", "known_error": "On alloys and other crystals with few anions or none in our tests, it missed measured formation enthalpies by 0.05 eV per atom and volumes by 1.5% on average. Its competing phases and elements may have used any of our builds. Put on one zero, their energies agreed within 0.13 meV per atom in nine of ten, but about one magnetic run in fifty ended in another state."}, "notes": ["A learned potential took the relaxation's first steps, and DFT finished it. No distortion of lower symmetry was looked for, except any that an order of spins or orbitals brings, so the crystal may be unstable against one.", "The values with spin–orbit coupling rest on a further run, with no atom moved. All the others leave it out.", "The hull is built from a list of measured and predicted phases of these elements, in the same method. Most of those were relaxed by a learned potential and then loosely by DFT, which in a few left the potential's cell as it was.", "In our tests the cohesive energies of 22 transition metals missed by 0.4 eV per atom on average, and a compound carries its elements' errors in proportion.", "The states at the Fermi level are averaged over about 0.1 eV.", "A label such as Ta1 counts that element's sites, in the structure's order.", "The formation energy is relative to bcc Ta and antiferromagnetic bcc Cr.", "r²SCAN puts the magnetic metals Cr, Fe and Co too low in energy beside many of their compounds, so one that has been made can seem unstable, most of all where that element is among its competing phases. In our tests, the formation energies of CoSb, Co₂P, Zr₂Co, HfCo₂, FeGe, FeSi and Cr₃Si lay about 0.1 to 0.2 eV per atom above measured ones, but those of Pt's alloys with Cr or Fe (CrPt₃, FePt, FePt₃ and Fe₃Pt) lay about as far below."], "values": {"formation_energy_eV_per_atom": 0.086, "energy_above_hull_meV_per_atom": 93, "cohesive_energy_eV_per_atom": 6.38, "band_gap_eV": 0.0, "states_at_fermi_level_per_eV_per_atom": 0.89, "unenhanced_sommerfeld_coefficient_mJ_per_K2_per_mol_of_atoms": 2.09, "density_g_per_cm3": 14.47, "volume_Å3_per_atom": 15.84, "magnetic_order": "none", "formation_energy_with_spin_orbit_eV_per_atom": 0.077, "band_gap_with_spin_orbit_eV": 0.0, "states_at_fermi_level_with_spin_orbit_per_eV_per_atom": 0.89, "dimensions_of_bonding": 3, "is_polar": false, "nearest_neighbours_Å": {"Ta–Cr": 2.61}, "neighbours": {"Ta1": "6 Cr (2 at 2.61 and 4 at 2.78 Å) and 8 Ta at 2.90 to 3.15 Å", "Ta2": "4 Cr (2 at 2.61 and 2 at 3.29 Å) and 10 Ta at 2.79 to 3.15 Å", "Cr": "10 Ta (4 at 2.61, 4 at 2.78 and 2 at 3.29 Å) and 4 Cr (2 at 3.14 and 2 at 3.15 Å)"}, "lowest_mixture_of_other_formulas": [{"formula": "Ta", "space_group": "P-42_1m", "share_of_atoms": 0.667, "formation_energy_eV_per_atom": -0.01, "lies_below_the_elements_reference": true, "structure_is_from": "the Materials Project"}, {"formula": "Cr", "share_of_atoms": 0.333}], "energy_above_that_mixture_meV_per_atom": 93}, "structure": {"cell": {"a": 3.144, "b": 13.191, "c": 4.582}, "sites": [["Ta", "4c", 0, 0.0758, 0.25], ["Ta", "4c", 0, 0.7607, 0.25], ["Cr", "4c", 0, 0.4183, 0.25]], "relaxed_in": "r²SCAN", "before_relaxation": {"source": "a calculated one from the Alexandria database", "space_group": "Cmcm", "cell": {"a": 3.167, "b": 13.209, "c": 4.61}, "sites": [["Ta", "4c", 0, 0.0758, 0.25], ["Ta", "4c", 0, 0.7593, 0.25], ["Cr", "4c", 0, 0.4185, 0.25]]}}, "notes_on_the_results": {"notes": ["Another structure of this formula, one from Alexandria in space group I4/mmm, lies 25 meV per atom below the crystal. That structure has a formation energy of 0.061 eV per atom and 15.9 Å³ per atom, and is listed with 3 atoms in its primitive cell. On its own mesh of k-points, that structure's gap is zero in r²SCAN.", "Weak moments appear on a coarse mesh of k-points, but not on the finest."]}, "run_times": {"relaxation_and_ground_state": ["The learned potential PET-OMat, first guess at the structure, which DFT may not use (6 atoms): 8 s on 4 vCPUs (AMD EPYC).", "r²SCAN single point, 14 runs (6 atoms): from 16 s (450 k-points, light settings) to 1.9 min (972 k-points, spin-polarised) on 4 vCPUs (Intel Xeon), summing to 11 min.", "r²SCAN single point, 8 runs (12 atoms, spin-polarised, light settings): from 15 s (192 k-points) to 29 s (240 k-points) on 16 vCPUs (Intel Xeon), summing to 2.9 min.", "r²SCAN relaxation, 11 runs: from 12 s (6 atoms, 972 k-points, 5 steps) to 44 s (6 atoms, 360 k-points, spin-polarised, 11 steps) on 16 vCPUs (Intel Xeon), summing to 5.2 min.", "r²SCAN relaxation (6 atoms, 384 k-points, 6 steps): 16 s on 4 vCPUs (Intel Xeon).", "r²SCAN single point (12 atoms, 192 k-points, spin-polarised, light settings): 91 s on 16 vCPUs (Intel Xeon).", "r²SCAN single point with band energies (6 atoms, 450 k-points, bands at 374 k-points): 13 s on 16 vCPUs (Intel Xeon).", "r²SCAN single point with density of states (6 atoms, 288 k-points, 2,304-point k-mesh for the density of states): 15 s on 4 vCPUs (Intel Xeon).", "r²SCAN+SOC single point with density of states (6 atoms, 288 k-points, 2,304-point k-mesh for the density of states): 30 s on 16 vCPUs (Intel Xeon).", "Together these used 3.5 vCPU-hours."]}}